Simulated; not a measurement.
{"formula": "MnIBr", "space_group": "P2_1/c", "property": "magnetic ground state among collinear orders", "method": {"name": "r²SCAN+U+rVV10 (U = 1.7 eV on Mn)", "program": "dft", "known_error": "On oxides and halides with a U in our tests, it told rightly whether a magnet has a net moment or is an antiferromagnet in 158 of 184, missed measured ordered moments by 0.3 μB on average, and gave an order to 10 of 11 that really have none. Its competing phases and elements may have used any of our builds. Put on one zero, their energies agreed within 0.13 meV per atom in nine of ten, but about one magnetic run in fifty ended in another state."}, "notes": ["The moments are spins alone, and a site's is that within a sphere whose radius is about 0.4 of its atom's shortest bond.", "The values with spin–orbit coupling rest on a further run, with no atom moved and the spins started along c. All the others leave it out.", "In our tests on five chlorides and bromides, the gap in r²SCAN with a U was up to 1.5 eV too narrow."], "caution": "Some of these results are doubtful; see the notes after them.", "values": {"magnetic_order": "antiferromagnetic", "kind_of_order_is_decided_in_this_method": true, "net_moment_μB_per_formula_unit": 0.0, "site_moments_μB": {"Mn": [4.56, -4.56], "I": [0.06, -0.06], "Br": [0.06, -0.06]}, "with_spin_orbit": {"sizes_of_spin_moments_μB": {"Mn": 4.56}}, "without_it_on_the_same_k_points": {"sizes_of_spin_moments_μB": {"Mn": 4.56}}, "list_of_orders": [{"order": "the ground state's order (spins opposed in none of the Mn–Mn pairs at 3.93 Å, none at 4.00 Å, all at 6.68 Å and none at 6.88 Å)", "energy_meV_per_magnetic_atom": -1.1}, {"order": "parallel spins", "energy_meV_per_magnetic_atom": 0}, {"order": "spins opposed in none of the Mn–Mn pairs at 3.93 Å, half at 4.00 Å, none at 6.68 Å and all at 6.88 Å", "energy_meV_per_magnetic_atom": 0.5}, {"order": "spins opposed in all of the Mn–Mn pairs at 3.93 Å, half at 4.00 Å, all at 6.68 Å and none at 6.88 Å", "energy_meV_per_magnetic_atom": 0.5}]}, "structure": {"cell": {"a": 6.682, "b": 7.987, "c": 6.942, "beta": 92.1}, "sites": [["Mn", "4e", 0.0013, 0.1248, 0.2436], ["I", "4e", 0.2588, 0.1214, 0.5915], ["Br", "4e", 0.2182, 0.6288, 0.5914]], "relaxed_in": "r²SCAN+U+rVV10 (U = 1.7 eV on Mn)", "starting_structure": "a calculated one from the Alexandria database"}, "ground_state": {"method": "r²SCAN+U+rVV10", "program": "dft", "energy_above_hull_meV_per_atom": 8}, "notes_on_the_results": {"notes": ["By their coarse meshes of k-points, the list's energies can be several meV off.", "Spins are parallel out to 4.08 Å, and opposed in all of the Mn–Mn pairs at 6.68 Å and in none at 6.88 Å. The spins form alternating (100) layers, 6.7 Å apart.", "This is the lowest state found from 19 collinear starts. The list's distances and energies, per Mn, are from rougher runs with fewer k-points, on the structure relaxed from parallel spins. With the full k-points, and relaxed only where that promised a gain, this state lies 1.1 meV per Mn below parallel spins. Relaxing this order promised next to no gain, so its structure is the one to which the parallel start relaxed. The list leaves out further states, from +0.6 up."]}}